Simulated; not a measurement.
{"formula": "Li3TaO4", "space_group": "C2/c", "property": "infrared spectrum", "method": {"name": "r²SCAN, from the harmonic vibrations at Γ and the Born charges", "program": "dft", "known_error": "In our tests of r²SCAN on 200 measured infrared and Raman lines of 41 crystals, half of the frequencies were within 1.6% and nine in ten within 7%, soft ones worst, but no intensity was compared with a measurement."}, "notes": ["By symmetry, the optical modes are 24Ag + 24Bg, seen in Raman spectra alone; and 23Au + 22Bu, seen in infrared spectra alone.", "The lines are at their harmonic, transverse frequencies. Stability away from Γ wasn't calculated. Only some are described one by one, mostly the strongest. Intensities are areas, averaged over directions and for a mole of the formula as it's written. A relative one has the largest as 100, and is null where symmetry forbids the line. Brackets give the direction of the field that is absorbed. Only the main shares of the kinetic energy are given. A line with no motion named may still stretch bonds.", "The values leave out spin–orbit coupling.", "The remaining notes are on the crystal's structure and ground state.", "In a wide-gap oxide of Ti, V, Nb, Ta, Mo or W, the gap in r²SCAN is typically 0 to 15% below the measured edge of absorption, by our tests."], "structure": {"cell": {"a": 8.481, "b": 8.495, "c": 9.28, "beta": 117.08}, "sites": [["Li", "8f", 0.0411, 0.1021, 0.1251], ["Li", "8f", 0.1809, 0.3767, 0.3636], ["Li", "8f", 0.1868, 0.1186, 0.8863], ["Ta", "8f", 0.0796, 0.3583, 0.6248], ["O", "8f", 0.0578, 0.3905, 0.1126], ["O", "8f", 0.0605, 0.1373, 0.6178], ["O", "8f", 0.1657, 0.3761, 0.8625], ["O", "8f", 0.1956, 0.1249, 0.3678]], "relaxed_in": "r²SCAN", "starting_structure": "a measured one from the Crystallography Open Database"}, "values": {"infrared_active_lines": 45, "strongest_line_cm-1": 278, "its_intensity_km_per_mol": 852, "total_intensity_km_per_mol": 6102, "highest_polar_longitudinal_frequency_cm-1": 831, "lines": [{"frequency_cm-1": 100, "symmetry": "Ag", "relative_intensity": null, "raman_active": true, "kinetic_energy": "Ta 91%"}, {"frequency_cm-1": 244, "symmetry": "Bu (⊥ b)", "relative_intensity": 72, "raman_active": false, "kinetic_energy": "Li 54%, O 45%"}, {"frequency_cm-1": 278, "symmetry": "Au (∥ b)", "relative_intensity": 100, "raman_active": false, "kinetic_energy": "O 57%, Li 32%"}, {"frequency_cm-1": 281, "symmetry": "Bu (⊥ b)", "relative_intensity": 69, "raman_active": false, "kinetic_energy": "O 60%, Li 33%"}, {"frequency_cm-1": 292, "symmetry": "Bu (⊥ b)", "relative_intensity": 40, "raman_active": false, "kinetic_energy": "O 61%, Li 37%"}, {"frequency_cm-1": 410, "symmetry": "Bu (⊥ b)", "relative_intensity": 41, "raman_active": false, "kinetic_energy": "O 53%, Li 41%"}, {"frequency_cm-1": 459, "symmetry": "Bu (⊥ b)", "relative_intensity": 36, "raman_active": false, "kinetic_energy": "O 52%, Li 47%"}, {"frequency_cm-1": 545, "symmetry": "Bu (⊥ b)", "relative_intensity": 45, "raman_active": false, "kinetic_energy": "O 83%", "motion": "stretches Ta–O"}, {"frequency_cm-1": 676, "symmetry": "Au (∥ b)", "relative_intensity": 47, "raman_active": false, "kinetic_energy": "O 81%", "motion": "stretches Ta–O"}, {"frequency_cm-1": 809, "symmetry": "Ag", "relative_intensity": null, "raman_active": true, "kinetic_energy": "O 94%", "motion": "stretches Ta–O"}], "all_absorbing_lines_cm-1": [103, 106, 166, 196, 211, 217, 223, 235, 244, 246, 250, 252, 270, 273, 278, 281, 292, 301, 308, 320, 335, 339, 355, 367, 371, 378, 384, 405, 410, 426, 426, 447, 459, 465, 510, 528, 537, 545, 598, 600, 676, 694, 709, 783, 800], "their_relative_intensities": [0, 1, 2, 15, 1, 9, 8, 14, 72, 1, 0, 3, 13, 17, 100, 69, 40, 4, 1, 12, 12, 2, 1, 14, 1, 1, 14, 1, 41, 26, 1, 2, 36, 15, 8, 1, 1, 45, 1, 27, 47, 28, 2, 8, 5]}, "ground_state": {"method": "r²SCAN", "program": "dft", "energy_above_hull_meV_per_atom": 0, "magnetic_order": "none"}, "notes_on_the_results": {"notes": ["The Born charges, as means over directions and each element's atoms, are 1.14 for Li, 5.16 for Ta and −2.15 for O."]}, "run_times": {"this_property": ["r²SCAN DFPT Γ-point phonons, permittivity and Born charges with their ground state (32 atoms, 32 k-points): 9.9 min on 16 vCPUs (Intel Xeon)."]}}